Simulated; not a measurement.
{"formula": "KRu2O6", "space_group": "P-31m", "property": "Mössbauer parameters", "of": {"nucleus": "99Ru"}, "method": {"name": "r²SCAN", "program": "dft", "known_error": "In our tests its isomer shifts missed 11 measured ones by 0.06 mm/s on average, of a range of 1.9."}, "notes": ["The parameters are for atoms at rest. Velocities are for the γ ray of 89.4 keV. The coupling is eQVzz, for the excited level's tabulated quadrupole moment Q of +231 mb (Stone, IAEA, INDC(NDS)-0833, 2021).", "The hyperfine field rests on the calculated magnetic order, leaves out its orbital and dipolar parts, which can be as large, and isn't given as a value. In our tests on two oxides, with parallel spins, it was 0.9 and 2.9 times the measured one.", "The isomer shift is against Ru metal, from the density at the nucleus by a straight line that is fitted to the measured shifts of 11 sites. Four of those are complex ions, which we calculated in salts of our own choice. We haven't compared this nucleus's calculated couplings with measured ones.", "The gradients are those of the magnetic state, whose order, uneven filling of the orbitals or slight distortion can give a site a gradient or an asymmetry that the structure's symmetry forbids.", "The gradient at Ru depends on how its open d shell is filled, which spin–orbit coupling, left out here, can change. In our tests on four salts of Fe with nearly degenerate d orbitals, the splittings were mostly 1.6 to 3 times too large.", "The remaining notes are on the crystal's structure and ground state.", "Without a U, r²SCAN can turn an insulating oxide or halide with moments into a metal.", "r²SCAN can give a metal moments that are too large, or that the real one lacks, and can choose the wrong order."], "caution": "The crystal's structure or ground state is in some doubt; see the notes after the results.", "values": {"sites": {"Ru": {"isomer_shift_mm_per_s": 0.17, "quadrupole_coupling_mm_per_s": -0.12, "Vzz_1e21_V_per_m2": -1.58, "asymmetry": 0.33, "Vzz_axis": "at right angles to c", "contact_hyperfine_field_T": null}}}, "structure": {"cell": {"a": 5.197, "c": 5.807}, "sites": [["K", "1a", 0, 0, 0], ["Ru", "2d", "1/3", "2/3", 0.5], ["O", "6k", 0.3907, 0, 0.3195]], "relaxed_in": "r²SCAN", "starting_structure": "a calculated one from the Alexandria database"}, "ground_state": {"method": "r²SCAN", "program": "dft", "energy_above_hull_meV_per_atom": 36, "magnetic_order": "antiferromagnetic"}, "notes_on_the_results": {"notes": ["At Ru the calculation gives a contact hyperfine field of size 32.8 T.", "By Löwdin's projections, Ru's d orbitals hold 5.97 electrons, and dxy + dx²−y² − (dxz + dyz)/2 − dz² is −0.04, with z along the axis of Vzz. These counts move charge from anions to cations, so they compare only between sites with like neighbours, and to about 0.03 electron. A positive imbalance makes Vzz more positive, but uneven p orbitals, which aren't counted, often outweigh it.", "The remaining notes are on the crystal's structure and ground state.", "Another structure of this formula, one built by analogy with a form of KOs₂O₆, in space group P-1, lies 9 meV per atom below the crystal.", "In its magnetic order, a distortion strains the crystal by up to 0.9% and shifts atoms by up to 0.06 Å, which is averaged out in the structure that is given.", "The ground state leaves out spin–orbit coupling, which is strong on Ru, and can change or remove the moments, and with them the order and any gap."]}, "run_times": {"this_property": ["r²SCAN single point with electric field gradients, 2 runs (18 atoms, spin-polarised): 54 s (360 k-points) and 1.8 min (720 k-points) on 16 vCPUs (Intel Xeon).", "r²SCAN single point (18 atoms, 360 k-points, spin-polarised): 39 s on 16 vCPUs (Intel Xeon).", "Together these used 53 vCPU-minutes."]}}